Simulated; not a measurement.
{"formula": "La2Ag", "space_group": "P4/mmm", "property": "magnetic moments under pressure", "method": {"name": "r²SCAN, from cells of slightly less and more volume with the shape and atoms relaxed, at 0 K", "program": "dft", "known_error": "In our tests of r²SCAN on three strongly magnetic metals, the net moment's fall with pressure was within 12% of the measured one in two of them, but three times too small in YFe₂, and in 29 crystals whose d ln m/d ln V was 1 or more, another meta-GGA found no magnetic order in half, and typically differed by a factor of two in the rest."}, "caution": "The crystal's structure or ground state is in some doubt; see the notes after the results.", "structure": {"cell": {"a": 3.811, "c": 12.77}, "sites": [["La", "1a", 0, 0, 0], ["La", "1d", 0.5, 0.5, 0.5], ["La", "2g", 0, 0, 0.297], ["Ag", "2h", 0.5, 0.5, 0.1502]], "relaxed_in": "r²SCAN", "starting_structure": "a calculated one from the Alexandria database"}, "values": {"log_moment_slope_with_log_volume": 5.79, "hydrostatic_bulk_modulus_GPa": 33.8}, "ground_state": {"method": "r²SCAN", "program": "dft", "energy_above_hull_meV_per_atom": 16, "magnetic_order": "antiferromagnetic", "kind_of_order_is_decided_in_this_method": false}, "notes_on_the_results": {"notes": ["With 2% less and more volume (steps of 0.02 in ln V), and the shape and atoms relaxed, in the same magnetic order, the pressure changes by +0.70 and −0.66 GPa, which is a bulk modulus of 33.8 GPa. Each 1% of volume changes a by 0.23% and c by 0.53%.", "The integral of the spin density's size, which is 0.13 μB per atom, changes by −11.76% when squeezed and by +11.39% when stretched, so d ln m/d ln V is 5.79.", "The remaining notes are on the crystal's structure and ground state.", "The crystal lies 16 meV per atom above another structure of this formula, one built by analogy with a form of La₂Au, in space group Pnma.", "The magnetic order is undecided, since the lowest states are too close to rank with confidence. DFT often gives a metal weak moments that the real one lacks, so this one's may not be real."]}, "run_times": {"this_property": ["r²SCAN relaxation in a fixed cell, 5 runs (12 atoms, 242 k-points, spin-polarised): from 29 s (1 step) to 82 s (3 steps) on 16 vCPUs (AMD EPYC), summing to 4.5 min."]}}